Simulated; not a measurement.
{"formula": "Sc6CSe2", "space_group": "P2_1/c", "property": "orbital make-up of the electronic states", "method": {"name": "r²SCAN, with Löwdin's projections of the states", "program": "our DFT code", "known_error": "In our tests on 61 crystals, our DFT code and VASP agreed within 0.05 eV on a centre and 1 point on a share nine times in ten, but another choice of orbitals often changes a share by 10 to 60% of itself, and typically moves a centre by 0.1 eV, or by 0.3 for an early metal's d and 0.7 for a metal's p."}, "notes": ["Our DFT code projects the states on free atoms' orbitals, made orthogonal by Löwdin's method, and our own script averages over energy, so counts and shares are approximate.", "A shell's centre is the mean energy of the middle 80% of its filled states, over all its element's atoms, and its marks are the means around their 10% and 90% points. Its count includes its share of the bonds, so a formally empty shell has one too.", "Energies are from the Fermi level, and states are counted down to −17 eV. A shell may have gaps between its marks, so its centre is a mean and needn't be a level. Weight in a distant band can pull a mark far out, and the centre too.", "Densities of states are of both spins, and are converged to about 5%, except beside narrow peaks and in dips. Those at the Fermi level are averaged over about 0.1 eV, so beside a steep edge they take in its tail.", "The rest of the states lies in shells that aren't named, such as most elements' outer s, or in no orbital, as between the atoms. Most metals' empty p shells aren't projected on, so their neighbours' counts and shares take in part of that weight.", "The d shell of Sc is wide enough to take in part of the neighbours' states, so its weight in the filled states and at the Fermi level can be too high.", "These states are calculated without spin–orbit coupling, which would split Se 4p."], "caution": "The crystal's structure or ground state is in some doubt; see the notes after the results.", "structure": {"cell": {"a": 5.961, "b": 6.718, "c": 10.285, "beta": 120.85}, "sites": [["Sc", "4e", 0.0943, 0.0285, 0.2432], ["Sc", "4e", 0.1937, 0.6953, 0.0535], ["Sc", "4e", 0.3689, 0.1762, 0.0463], ["C", "2a", 0, 0, 0], ["Se", "4e", 0.3337, 0.1219, 0.7635]], "relaxed_in": "r²SCAN", "starting_structure": "a calculated one from the Alexandria database"}, "values": {"filled_shells": {"Sc 3d": {"electrons_per_atom": 1.9, "centre_eV": -1.74, "lower_mark_eV": -6.5, "upper_mark_eV": -0.2}, "C 2p": {"electrons_per_atom": 3.5, "centre_eV": -2.72, "lower_mark_eV": -3.7, "upper_mark_eV": -1.8}, "Se 4p": {"electrons_per_atom": 4.6, "centre_eV": -5.3, "lower_mark_eV": -6.1, "upper_mark_eV": -4.1}}, "states_at_the_fermi_level_per_eV_per_atom": 0.85, "mean_states_per_eV_per_atom_in_ranges_from_the_fermi_level": {"−1.5 to 0 eV": 0.72, "−0.3 to 0 eV": 0.87, "0 to 0.3 eV": 0.77, "0 to 1.5 eV": 0.75}, "shares_at_the_fermi_level_percent": {"Sc 3d": 86, "C 2p": 2, "Se 4p": 1, "the rest": 11}, "states_at_the_fermi_level_per_eV_per_atom_of_its_element": {"Sc 3d": 1.1, "C 2p": 0.15, "Se 4p": 0.054}}, "ground_state": {"method": "r²SCAN", "program": "our DFT code", "energy_above_hull_meV_per_atom": 56, "magnetic_order": "ferromagnetic", "kind_of_order_is_decided_in_this_method": false}, "notes_on_the_results": {"notes": ["Within 1.5 eV of the Fermi level the density of states, per eV and atom and averaged over about 0.1 eV, is highest (1.00) at −0.65 eV. Within 1.5 eV of the Fermi level it is lowest (0.16) at the lower end of that range.", "The remaining notes are on the crystal's structure and ground state.", "The magnetic order is undecided, since the lowest states are too close to rank with confidence. DFT often gives a metal weak moments that the real one lacks, so this one's may not be real."]}, "run_times": {"this_property": ["Our DFT code, r²SCAN single point with density of states, 2 runs (18 atoms, 880-point k-mesh for the density of states, spin-polarised): 3.9 min (144 k-points) and 4.3 min (432 k-points) on 16 vCPUs."]}}